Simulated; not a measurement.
{"formula": "CuC10N2H6I4Br2", "space_group": "P-1", "property": "effective masses", "method": {"name": "r²SCAN+rVV10 without spin–orbit coupling or phonons, as the bare bands' conductivity masses, averaged over each edge's carriers at 300 K", "program": "The DFT code and BoltzTraP2 26.3.1"}, "notes": ["A carrier's mass is the harmonic mean over directions.", "The distance to the next band is the least at one k-point, among the states within 0.1 eV of the edge.", "A density-of-states mass is that of one band with both spins which would hold as many carriers.", "Spin–orbit coupling on its heavy atoms can change the masses markedly.", "The moments are held in their order, which a real crystal may have lost at 300 K. Another order, even of nearly the same energy, can halve or double a heavy mass.", "Coordinates of k are in the reciprocal axes of the conventional cell.", "The remaining notes are on the crystal's structure and ground state.", "Without a U, the gap in r²SCAN+rVV10 of a compound with moments on an open d shell can be several times too narrow.", "r²SCAN+rVV10 can choose the wrong magnetic order, or give one to a crystal that really has none."], "caution": "Some of these results are doubtful; see the notes after them.", "structure": {"cell": {"a": 6.602, "b": 8.471, "c": 8.576, "alpha": 71.57, "beta": 75.02, "gamma": 90.41}, "sites": [["Cu", "1a", 0, 0, 0], ["C", "2i", 0.0614, 0.3953, 0.1838], ["C", "2i", 0.097, 0.2772, 0.1014], ["C", "2i", 0.138, 0.6076, 0.7101], ["C", "2i", 0.2495, 0.8381, 0.7826], ["C", "2i", 0.2953, 0.7267, 0.693], ["N", "2i", 0.0556, 0.8358, 0.8827], ["H", "2i", 0.1678, 0.5173, 0.6433], ["H", "2i", 0.1863, 0.4877, 0.1668], ["H", "2i", 0.3669, 0.932, 0.7752], ["I", "2i", 0.3962, 0.2621, 0.9489], ["I", "2i", 0.3995, 0.2551, 0.4643], ["Br", "2i", 0.1007, 0.8108, 0.248]], "relaxed_in": "r²SCAN+rVV10", "starting_structure": "a measured one from the Crystallography Open Database"}, "values": {"electron_mass_mₑ": 11, "electron_masses_by_direction_mₑ": {"at 13° from the normal to the bc plane": 5.9, "at 20° from b": 16, "at 18° from [01−1]": 26}, "electron_density_of_states_mass_mₑ": 5.5, "effective_density_of_conduction_states_at_300_K_per_cm3": 3.2e+20, "conduction_bottom_at": "near k = (0.1, 0.38, 0.19)", "distance_to_the_next_conduction_band_of_its_spin_eV": 1.64, "distance_to_the_conduction_bottom_of_the_other_spin_eV": 1.69, "hole_mass_mₑ": 7.4, "hole_masses_by_direction_mₑ": {"at 12° from the normal to the bc plane": 3.2, "at 17° from c": 15, "at 14° from the normal to the ac plane": 39}, "hole_density_of_states_mass_mₑ": 6.0, "effective_density_of_valence_states_at_300_K_per_cm3": 3.7e+20, "valence_top_at": "zone-boundary point k = (0.5, 0, 0.5)", "distance_to_the_next_valence_band_of_its_spin_eV": 0.19, "distance_to_the_valence_top_of_the_other_spin_eV": 0.21}, "ground_state": {"method": "r²SCAN+rVV10", "program": "dft", "energy_above_hull_meV_per_atom": 308, "magnetic_order": "ferromagnetic", "kind_of_order_is_decided_in_this_method": false}, "notes_on_the_results": {"notes": ["HSE06 puts the valence top at zone-boundary point k = (0, 0, 0.5), so the holes' masses may differ from these.", "The gap of these bands, 1.14 eV, is well under HSE06's, 2.47, but HSE06 can overstate the gaps of such compounds, so either may be the nearer.", "The remaining notes are on the crystal's structure and ground state.", "The magnetic order is undecided, since the lowest states are too close to rank with confidence.", "The gap depends on the order: in r²SCAN+rVV10 and on the same k-points, another state, with opposed spins and no net moment, has a gap that is 0.05 eV wider."], "on_the_method": {"known_error": "We have no test on magnets or on crystals of molecules or on bands as narrow as its electrons' and holes', whose masses depend strongly on the functional, and whose real carriers often hop as small polarons."}}, "run_times": {"this_property": ["r²SCAN+rVV10 single point with band energies, 5 runs (25 atoms, 96 k-points, spin-polarised): from 26 s (bands at 2 k-points) to 1.8 min (bands at 320 k-points) on 16 vCPUs (AMD EPYC), summing to 5.6 min.", "BoltzTraP2, band interpolation and Boltzmann transport (25 atoms, 6 bands, 330 irreducible k-points): 4 s on 4 vCPUs (AMD EPYC).", "Together these used 90 vCPU-minutes."]}}